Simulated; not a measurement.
{"formula": "CuPtAsO6", "space_group": "C2/c", "property": "relaxed structure and formation energy", "method": {"name": "r²SCAN+U (U = 3 eV on Cu)", "program": "our DFT code", "known_error": "On oxides, oxysalts and halides of mono- and divalent Cu in our tests, each left out of the fit of its elements' energies, it missed measured formation enthalpies by 0.02 eV per atom on average. Its competing phases and elements may have used one too. Put on one zero, their energies agreed within 0.13 meV per atom in nine of ten, but about one magnetic run in fifty ended in another state."}, "notes": ["A learned potential took the relaxation's first steps, and DFT finished it. No distortion of lower symmetry was looked for, except any that an order of spins or orbitals brings, so the crystal may be unstable against one.", "The values with spin–orbit coupling rest on a further run, with no atom moved and the spins started along c. All the others leave it out. In our tests on six compounds, our DFT code and VASP differed by 0.01 eV per atom on average in the coupling's effect on the formation energy.", "The hull is built from a list of measured and predicted phases of these elements, in the same method. Most of those were relaxed by a learned potential and then loosely by DFT, which in a few left the potential's cell as it was.", "The energies of the metals with a U, and of O₂, F₂ and Cl₂, each have a shift that is fitted to measured formation enthalpies.", "The states at the Fermi level are averaged over about 0.1 eV.", "A label such as O1 counts that element's sites, in the structure's order.", "Our list of phases has no other structure of this formula, so none was compared.", "A non-collinear magnetic order, of which none was calculated, may be lower.", "r²SCAN+U can choose the wrong magnetic order, or give one to a crystal that really has none.", "With a U, an order of the d orbitals can distort a crystal far more than it really does."], "caution": "Some of these results are doubtful; see the notes after them.", "structure": {"cell": {"a": 4.908, "b": 8.781, "c": 8.705, "beta": 92.13}, "sites": [["Cu", "4a", 0, 0, 0], ["Pt", "4e", 0, 0.3133, 0.25], ["As", "4e", 0, 0.6425, 0.25], ["O", "8f", 0.1535, 0.4907, 0.3674], ["O", "8f", 0.1657, 0.2045, 0.8635], ["O", "8f", 0.1934, 0.1519, 0.3685]], "relaxed_in": "r²SCAN+U (U = 3 eV on Cu)", "before_relaxation": {"source": "a calculated one from the Alexandria database", "space_group": "P-31c", "cell": {"a": 5.045, "c": 8.766}, "sites": [["Cu", "2b", 0, 0, 0], ["Pt", "2c", "1/3", "2/3", 0.25], ["As", "2d", "2/3", "1/3", 0.25], ["O", "12i", 0.018, 0.3631, 0.6308]]}}, "values": {"formation_energy_eV_per_atom": -0.911, "energy_above_hull_meV_per_atom": 72, "band_gap_eV": 0.0, "states_at_fermi_level_per_eV_per_atom": 0.29, "unenhanced_sommerfeld_coefficient_mJ_per_K2_per_mol_of_atoms": 0.68, "density_g_per_cm3": 7.61, "volume_Å3_per_atom": 10.41, "magnetic_order": "ferromagnetic", "kind_of_order_is_decided_in_this_method": true, "net_moment_μB_per_formula_unit": 2.0, "formation_energy_with_spin_orbit_eV_per_atom": -0.922, "band_gap_with_spin_orbit_eV": 0.0, "states_at_fermi_level_with_spin_orbit_per_eV_per_atom": 0.38, "dimensions_of_bonding": 3, "is_polar": false, "nearest_neighbours_Å": {"As–O": 1.83, "Pt–O": 1.95, "Cu–O": 2.02}, "neighbours": {"Cu": "6 O (4 at 2.02 and 2 at 2.32 Å) [CuO₆ octahedron, uneven bonds, angles 84 to 96°]", "Pt": "6 O (2 at 1.95, 2 at 1.98 and 2 at 1.99 Å) [PtO₆ octahedron, angles 77 to 97°]", "As": "6 O (2 at 1.83, 2 at 1.84 and 2 at 1.86 Å) [AsO₆ octahedron, angles 85 to 94°]", "O1": "1 As at 1.83 Å, 1 Pt at 1.99 Å and 1 Cu at 2.02 Å", "O2": "1 As at 1.84 Å, 1 Pt at 1.95 Å (As–O–Pt 99°) and 1 Cu at 2.32 Å", "O3": "1 As at 1.86 Å, 1 Pt at 1.98 Å and 1 Cu at 2.02 Å"}, "shortest_distances_of_other_pairs_Å": {"Cu–Pt": 3.51}, "lowest_mixture_of_other_formulas": [{"formula": "Cu3(AsO4)2", "space_group": "P2_1/c", "share_of_atoms": 0.361, "formation_energy_eV_per_atom": -1.177, "structure_is_from": "the Materials Project"}, {"formula": "PtO2", "space_group": "Pnnm", "share_of_atoms": 0.333, "formation_energy_eV_per_atom": -0.724, "structure_is_from": "the Materials Project"}, {"formula": "CuAs2O6", "space_group": "C2/m", "share_of_atoms": 0.25, "formation_energy_eV_per_atom": -1.266, "structure_is_from": "Alexandria"}, {"formula": "O2", "share_of_atoms": 0.056}], "energy_above_that_mixture_meV_per_atom": 72}, "notes_on_the_results": {"notes": ["The crystal's relaxation began in space group P-31c with 18 atoms in the primitive cell, and didn't keep that symmetry.", "Through its 6 O, Cu shares corners with 6 Pt and 6 As. Through its 6 O, Pt shares edges with 3 As, and corners with 6 Cu. Through its 6 O, As shares edges with 3 Pt, and corners with 6 Cu.", "The formation energy is relative to Cu's fitted energy, fcc Pt, black As (not its usual form) and O₂'s fitted energy.", "Occupations of the d shells' natural orbitals, out of 1 for each spin, with U = 3 eV on Cu: Cu, majority 1.00 × 2, 0.99 × 3 and minority 1.00, 0.99 × 2, 0.97, 0.28.", "The electrons with a U may settle in several states, and this is the lowest that a search found in this cell. The orbitals with a U have less symmetry than the starting structure, and the atoms were free to follow.", "It has no gap, as the valence and conduction bands overlap, by at least 0.24 eV.", "With spin–orbit coupling it has no gap, as the valence and conduction bands, of both spins together, overlap by at least 0.19 eV. Without it there is none, as they overlap by at least 0.24 eV. The two overlaps come from different k-points, so a change in them needn't all be the coupling's.", "The crystal comes out as a metal with its U, which suits insulators: a U favours moments, and an order of charges or orbitals that would open a gap can be missed."]}, "run_times": {"relaxation_and_ground_state": ["The learned potential PET-MAD, first guess at the structure, which DFT may not use (18 atoms): 11 s on 4 vCPUs (AMD EPYC).", "Our DFT code, r²SCAN+U single point (18 atoms, 75 k-points, spin-polarised): 32 s on 4 vCPUs (AMD EPYC).", "Our DFT code, r²SCAN+U search for the lowest filling of the orbitals, 3 runs (18 atoms, 18 k-points, spin-polarised, light settings): 18 s to 2.3 min each on 4 vCPUs (AMD EPYC), summing to 4.0 min.", "Our DFT code, r²SCAN+U single point, 10 runs (18 atoms): from 16 s (30 k-points, spin-polarised, light settings) to 36 s (75 k-points, spin-polarised) on 4 vCPUs (AMD EPYC), summing to 4.5 min.", "Our DFT code, r²SCAN+U single point, 17 runs (spin-polarised): from 13 s (18 atoms, 160 k-points, light settings) to 5.2 min (36 atoms, 240 k-points) on 16 vCPUs (AMD EPYC), summing to 14 min.", "Our DFT code, r²SCAN+U relaxation, 6 runs (spin-polarised): from 98 s (18 atoms, 216 k-points, 9 steps) to 6.8 min (36 atoms, 240 k-points, 2 steps) on 16 vCPUs, summing to 21 min.", "Our DFT code, r²SCAN+U single point with band energies, 5 runs (18 atoms, 480 k-points, spin-polarised): from 37 s (bands at 65 k-points) to 89 s (bands at 349 k-points) on 16 vCPUs (AMD EPYC), summing to 4.0 min.", "Our DFT code, r²SCAN+U single point with density of states (18 atoms, 108 k-points, 864-point k-mesh for the density of states, spin-polarised): 21 s on 16 vCPUs (AMD EPYC).", "Our DFT code, r²SCAN+U+SOC single point with density of states (18 atoms, 108 k-points, 864-point k-mesh for the density of states): 8.6 min on 16 vCPUs (AMD EPYC).", "Our DFT code, r²SCAN+U+SOC single point with band energies (18 atoms, 108 k-points, bands at 21 k-points): 2.5 min on 16 vCPUs (AMD EPYC).", "Together these used 14 vCPU-hours."]}}